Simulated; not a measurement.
{"formula": "Ti4Mn3Cu", "space_group": "P4/mmm", "property": "relaxed structure and formation energy", "method": {"name": "r²SCAN", "program": "dft", "known_error": "On magnetic metals in our tests, it missed measured formation enthalpies by 0.08 eV per atom and volumes by 2% on average. Its competing phases and elements may have used any of our builds. Put on one zero, their energies agreed within 0.13 meV per atom in nine of ten, but about one magnetic run in fifty ended in another state."}, "notes": ["A learned potential took the relaxation's first steps, and DFT finished it. No distortion of lower symmetry was looked for, except any that an order of spins or orbitals brings, so the crystal may be unstable against one.", "The hull is built from a list of measured and predicted phases of these elements, in the same method. Most of those were relaxed by a learned potential and then loosely by DFT, which in a few left the potential's cell as it was.", "In our tests the cohesive energies of 22 transition metals missed by 0.4 eV per atom on average, and a compound carries its elements' errors in proportion.", "The states at the Fermi level are averaged over about 0.1 eV.", "A label such as Ti1 counts that element's sites, in the structure's order.", "The formation energy is relative to ω-Ti (lower in r²SCAN than its usual form), antiferromagnetic δ-Mn (lower in r²SCAN than its usual form) and fcc Cu.", "Our list of phases has no other structure of this formula, so none was compared.", "r²SCAN can give a metal moments that are too large, or that the real one lacks, and can choose the wrong order."], "caution": "Some of these results are doubtful; see the notes after them.", "values": {"formation_energy_eV_per_atom": -0.124, "energy_above_hull_meV_per_atom": 9, "cohesive_energy_eV_per_atom": 4.16, "band_gap_eV": 0.0, "states_at_fermi_level_per_eV_per_atom": 0.84, "unenhanced_sommerfeld_coefficient_mJ_per_K2_per_mol_of_atoms": 1.98, "density_g_per_cm3": 6.32, "volume_Å3_per_atom": 13.79, "magnetic_order": "ferrimagnetic", "kind_of_order_is_decided_in_this_method": false, "net_moment_μB_per_formula_unit": 1.89, "dimensions_of_bonding": 3, "is_polar": false, "nearest_neighbours_Å": {"Ti–Mn": 2.54, "Ti–Cu": 2.67}, "neighbours": {"Ti1": "8 Mn (4 at 2.58 and 4 at 2.68 Å) and 6 Ti (1 at 2.84, 4 at 3.01 and 1 at 3.27 Å)", "Ti2": "4 Mn at 2.54 Å, 4 Cu at 2.67 Å and 6 Ti (1 at 2.84, 4 at 3.01 and 1 at 3.24 Å)", "Mn1": "8 Ti at 2.68 Å and 6 Mn (4 at 3.01 and 2 at 3.09 Å)", "Mn2": "8 Ti (4 at 2.54 and 4 at 2.58 Å), 1 Cu at 3.00 Å and 5 Mn (4 at 3.01 and 1 at 3.09 Å)", "Cu": "8 Ti at 2.67 Å, 2 Mn at 3.00 Å and 4 Cu at 3.01 Å"}, "lowest_mixture_of_other_formulas": [{"formula": "TiMn", "space_group": "Pm-3m", "share_of_atoms": 0.667, "formation_energy_eV_per_atom": -0.124, "structure_is_by_analogy": true}, {"formula": "Ti2MnCu2", "space_group": "I4/mmm", "share_of_atoms": 0.208, "formation_energy_eV_per_atom": -0.175, "structure_is_from": "our own calculations"}, {"formula": "Ti2Cu", "space_group": "I4/mmm", "share_of_atoms": 0.125, "formation_energy_eV_per_atom": -0.117, "structure_is_from": "the Materials Project"}], "energy_above_that_mixture_meV_per_atom": 9}, "structure": {"cell": {"a": 3.009, "c": 12.181}, "sites": [["Ti", "2g", 0, 0, 0.134], ["Ti", "2g", 0, 0, 0.3671], ["Mn", "1c", 0.5, 0.5, 0], ["Mn", "2h", 0.5, 0.5, 0.2538], ["Cu", "1d", 0.5, 0.5, 0.5]], "relaxed_in": "r²SCAN", "before_relaxation": {"source": "a guess, made by putting other elements into another crystal's structure, and relaxing or resizing it with learned potentials", "space_group": "P4/mmm", "cell": {"a": 3.006, "c": 12.049}, "sites": [["Ti", "2g", 0, 0, 0.1328], ["Ti", "2g", 0, 0, 0.3674], ["Mn", "1c", 0.5, 0.5, 0], ["Mn", "2h", 0.5, 0.5, 0.254], ["Cu", "1d", 0.5, 0.5, 0.5]]}}, "notes_on_the_results": {"notes": ["The relaxed crystal is itself among the listed phases, one built by analogy with a form of Ti₄Re₃Cu.", "The magnetic order is undecided, since the lowest states are too close to rank with confidence."]}, "run_times": {"relaxation_and_ground_state": ["The learned potential PET-OMat, first guess at the structure, which DFT may not use (8 atoms): 10 s on 4 vCPUs (AMD EPYC).", "r²SCAN single point, 6 runs (spin-polarised): from 36 s (8 atoms, 98 k-points) to 90 s (8 atoms, 392 k-points, light settings) on 4 vCPUs, summing to 5.6 min.", "r²SCAN relaxation, 3 runs (spin-polarised): from 32 s (16 atoms, 392 k-points, 4 steps) to 40 s (8 atoms, 288 k-points, 18 steps) on 16 vCPUs (AMD EPYC), summing to 1.8 min.", "r²SCAN relaxation (8 atoms, 324 k-points, 6 steps): 17 s on 4 vCPUs (AMD EPYC).", "r²SCAN single point, 16 runs: from 10 s (8 atoms, 392 k-points, light settings) to 60 s (16 atoms, 200 k-points, spin-polarised, light settings) on 4 vCPUs, summing to 7.9 min.", "r²SCAN single point, 8 runs (spin-polarised): from 16 s (16 atoms, 200 k-points, light settings) to 52 s (32 atoms, 128 k-points, light settings) on 16 vCPUs (AMD EPYC), summing to 3.2 min.", "r²SCAN single point with band energies (8 atoms, 768 k-points, bands at 207 k-points, spin-polarised): 12 s on 16 vCPUs (AMD EPYC).", "Together these used 2.3 vCPU-hours."]}}